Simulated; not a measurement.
{"formula": "K2B2S7", "space_group": "C2/c", "property": "dielectric response", "method": {"name": "r²SCAN perturbation theory, at 0 K", "program": "dft", "known_error": "In our tests against measurements, in r²SCAN, electronic permittivities of main-group and closed-shell compounds were typically 4% too high (65 crystals), and static ones under 20 were 4% off (85, mostly measured at room temperature)."}, "notes": ["The indices and the reflectance, at normal incidence, hold well below the gap and above the vibrations, and the polarisability is by Clausius and Mossotti's relation. A single permittivity is a mean over directions, and the single index and the reflectance follow from the mean electronic permittivity. The principal indices are listed lowest first, and the birefringence is their spread.", "Tensors have x along a and y in the plane of a and b, and a Born tensor is that of the atom at its site's listed position, with a row for each direction of the field. An element's sites are numbered in the structure's order.", "The listed frequencies are harmonic, at Γ and transverse, with each degenerate set given once. Stability away from Γ wasn't calculated.", "The remaining notes are on the crystal's structure and ground state.", "The gap in r²SCAN is typically 20 to 30% too narrow, by our tests."], "caution": "Some of these results are doubtful; see the notes after them.", "structure": {"cell": {"a": 14.943, "b": 6.846, "c": 11.811, "beta": 123.06}, "sites": [["K", "8f", 0.1012, 0.2307, 0.0228], ["B", "8f", 0.1164, 0.2756, 0.3512], ["S", "4e", 0, 0.4552, 0.25], ["S", "8f", 0.0773, 0.02, 0.2704], ["S", "8f", 0.1368, 0.2943, 0.5253], ["S", "8f", 0.2305, 0.3769, 0.3408]], "relaxed_in": "r²SCAN", "starting_structure": "a measured one from the Crystallography Open Database"}, "values": {"static_permittivity": 6.04, "electronic_permittivity": 3.88, "ionic_permittivity": 2.16, "refractive_index": 1.97, "principal_refractive_indices": [1.797, 1.839, 2.243], "birefringence": 0.446, "reflectance_below_the_gap": 0.107, "electronic_polarisability_Å3_per_formula_unit": 29.6, "static_permittivity_tensor": [[6.52, 0, 0.79], [0, 5.24, 0], [0.79, 0, 6.35]], "electronic_permittivity_tensor": [[4.1, 0, 0.82], [0, 3.23, 0], [0.82, 0, 4.31]], "born_charges_e": [{"site": "K", "mean": 1.26, "tensor": [[1.15, -0.05, -0.05], [-0.01, 1.34, -0.02], [-0.08, 0.09, 1.29]]}, {"site": "B", "mean": 1.15, "tensor": [[1.18, 0.23, 0.38], [0.12, 0.74, 0.2], [0.16, 0.3, 1.53]]}, {"site": "S1", "mean": -1.27, "tensor": [[-1.1, 0, -0.95], [0, -0.84, 0], [-0.7, 0, -1.87]]}, {"site": "S2", "mean": -0.62, "tensor": [[-0.39, -0.02, -0.07], [0.04, -0.75, -0.06], [0.01, -0.22, -0.73]]}, {"site": "S3", "mean": -0.5, "tensor": [[-0.75, -0.21, 0.33], [-0.1, -0.44, -0.2], [0.27, -0.36, -0.31]]}, {"site": "S4", "mean": -0.65, "tensor": [[-0.65, -0.26, -0.12], [-0.17, -0.46, -0.14], [-0.02, -0.02, -0.83]]}], "infrared_active_frequencies_cm-1": [58, 71, 81, 100, 103, 116, 116, 121, 127, 164, 179, 187, 222, 223, 236, 276, 295, 349, 366, 398, 403, 467, 470, 490, 639, 657, 674, 716, 727, 749], "permittivity_that_each_adds": [0.04, 0.12, 0.6, 0.02, 0.34, 0.47, 0.1, 0.02, 0.16, 0.0, 0.01, 0.01, 0.01, 0.01, 0.05, 0.0, 0.0, 0.0, 0.0, 0.01, 0.0, 0.0, 0.01, 0.0, 0.11, 0.0, 0.0, 0.04, 0.02, 0.0], "other_optical_frequencies_cm-1": [47, 65, 80, 90, 92, 99, 105, 106, 111, 121, 130, 158, 163, 206, 207, 223, 240, 247, 270, 281, 309, 325, 380, 381, 481, 485, 490, 649, 653, 664, 706, 717, 727], "highest_polar_longitudinal_frequency_cm-1": 749}, "ground_state": {"method": "r²SCAN", "program": "dft", "energy_above_hull_meV_per_atom": 0, "magnetic_order": "none"}, "notes_on_the_results": {"notes": ["The k-mesh may be coarse for the vibrations. It wasn't refined further, since a small error in their forces would change the static permittivity by under 4%.", "Of the 2.16 that the ions add to the mean permittivity, 0.60 comes from the vibration at 81 cm⁻¹ (kinetic energy 69% K and 29% S), 0.47 from that at 116 cm⁻¹ (75% K and 23% S) and 0.34 from that at 103 cm⁻¹ (50% S and 49% K). The lowest vibration that adds 0.1 or more is at 71 cm⁻¹ (87% K and 12% S), and adds 0.12. The polar vibrations' mean frequency, weighted by what each adds and taken over inverse squares, is 101 cm⁻¹.", "The lowest optical vibration's kinetic energy is 94% S, and the highest one's 89% B and 11% S.", "The structure's symmetry forbids piezoelectricity."]}, "run_times": {"this_property": ["r²SCAN DFPT Γ-point phonons, permittivity and Born charges with their ground state (22 atoms, 24 k-points, further k-points of its own for the field's response): 52 s on 16 vCPUs (AMD EPYC)."]}}